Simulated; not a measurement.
{"material": "amorphous SiO₂/largely crystalline HfO₂ with an oxide layer of 75% Pa and 25% Eu", "family": "dipole layers between amorphous silica and largely crystalline hafnia", "design": {"dopant": "Pa", "codopant": "Eu", "share": 25}, "added_cations_1e14_per_cm2": {"Eu": 1.81, "Pa": 5.44}, "method": "Learned potentials made this structure. NEP89 quenched the two films, and PET-MAD relaxed them, and then, with every mass set to 25 u, melted the middle of the stack at 5000 K, held it at 3200 K for 4.5 ps, cooled it to 1400 K in 9 ps and then to 100 K, and relaxed it. r²SCAN in VASP at 420 eV (PAW, Γ point, dipole correction) then relaxed it for up to 12 steps, towards 0.12 eV/Å. Atoms tagged 0 stayed where the potentials put them, and those tagged 2 moved as one body. A threshold shift is the vacuum step of a blank, which is the same stack with a layer of HfO₂, less this stack's. The learned potential is poor for open 4f shells, so it melted Y in place of Eu, and only the DFT relaxation tells the two apart. There Eu is trivalent, with its 4f electrons held in the core, so their levels are left out of the gap. Our DFT code has no PAW file of Eu, Gd or Yb with 4f in the core, so VASP calculated these cells. The undoped ones are our DFT code's.", "check_against_measurements": "This method missed its check: for six elements, differences between mean shifts were 0.32 V off, where 0.25 was allowed and predicting no change gives 0.44. That supports a large change's direction, and not its size. The other quantities are unchecked. No measured shift was compared for Eu. No measured shift was compared for Pa.", "limits": "There is no silicon channel, gate metal or fixed charge, and the layer was put at the interface by hand. The potentials have no explicit long-range electrostatics. PET-MAD's energies favour large dipoles more than r²SCAN's do, so it probably exaggerates differences between layers. The slab's free faces can set its gap. The melt's height is fixed by an assumed volume for each oxide, which the added thickness mostly repeats.", "note": "This is one small glass. Its step scatters from glass to glass by 0.6 to 1.2 V, depending on the layer, so only the mean of many is a prediction. A state's shares are of its weight inside VASP's PAW spheres, and another division would give other shares.", "zero_of_the_shifts": "The blank only adds HfO₂ to HfO₂, which should shift nothing, yet its vacuum step lies 0.26 ± 0.05 V from that of the stack with no layer, for an unknown cause. So the zero of these shifts is unsure by about that much, and those from the blank were mostly more negative than the measured ones.", "threshold_shift_of_all_cells_V": {"mean": -0.34, "standard_error": 0.055, "cells": 128, "mean_from_the_stack_with_no_layer": -0.075}, "r2SCAN": {"vacuum_step_hafnia_less_silica_eV": -1.135, "slab_gap_eV": 2.942, "highest_filled_state_shares": {"O": 0.9, "Si": 0.0, "Hf": 0.06, "Eu": 0.02, "Pa": 0.02}, "lowest_empty_state_shares": {"O": 0.03, "Si": 0.0, "Hf": 0.0, "Eu": 0.0, "Pa": 0.97}, "threshold_shift_V": -0.868, "largest_force_left_eV_per_angstrom": 0.357, "dopants": {"Eu": {"effective_coordination_number": 5.38, "oxygen_bond_angstrom": 2.301, "share_of_its_oxygens_on_Si": 0.17, "share_of_its_oxygens_on_Hf": 0.83}, "Pa": {"effective_coordination_number": 5.03, "oxygen_bond_angstrom": 2.166, "share_of_its_oxygens_on_Si": 0.24, "share_of_its_oxygens_on_Hf": 0.56}}, "Si_O_Si_bridges": 43, "oxygens_on_one_Si": 10, "O_O_bonds": 0}, "structure_from_the_learned_potentials": {"cell_angstrom": [10.5, 10.5, 31.0], "elements": "O O Si O Si Si Si O O O O Si O O O O O O O Si O Si O Si O Si Si O O Si O Si O O O O O Si O O Si O Si Si O O Si O O O O Si Si O O O Si O Si O O O O O O O O Si O Si Si O Hf O O Hf O Hf O O Hf O Hf O O O O O Hf Hf O O Hf O O O O Hf O O Hf O O O O O O O Hf Hf O O O O Hf O Hf O Hf Hf O O Hf Hf Hf O O Hf O O Hf O Hf O O O O Hf O Hf O O O O O Eu O Pa Pa Pa O O O O Pa Pa O O Eu O O O O O Pa O O O O O", "tags": "01110001101101101001010101101101101111000100010111111011000110001001110122111111122221211221121121211211112212212122222112221121222221112211212111111111111111111111111111", "positions_angstrom": [[1.367, 3.552, 9.494], [1.46, 4.714, 11.857], [6.819, 4.969, 9.934], [4.734, 4.275, 12.35], [2.68, 0.043, 7.699], [1.785, 3.06, 7.998], [7.221, 2.867, 6.383], [4.507, 9.645, 13.378], [8.821, 8.676, 11.215], [1.906, 1.447, 7.931], [6.548, 9.932, 11.873], [4.031, 8.163, 12.83], [5.672, 4.278, 9.086], [9.845, 8.274, 17.051], [5.094, 6.911, 13.117], [3.459, 10.0, 9.045], [4.517, 0.97, 15.797], [0.466, 3.497, 7.073], [2.461, 7.602, 9.024], [3.512, 2.286, 15.675], [6.526, 1.433, 5.982], [10.459, 9.863, 13.888], [8.234, 2.994, 7.735], [7.85, 9.952, 10.94], [9.153, 5.465, 7.005], [5.686, 5.567, 12.432], [9.539, 1.69, 12.292], [6.089, 9.77, 7.215], [8.698, 0.811, 11.214], [5.757, 0.182, 13.071], [8.081, 5.749, 9.323], [10.442, 8.566, 11.158], [0.326, 2.302, 11.545], [5.876, 3.805, 6.596], [2.963, 7.841, 13.997], [0.468, 7.049, 11.112], [6.092, 6.026, 10.936], [1.529, 3.289, 11.092], [10.291, 7.312, 8.318], [7.688, 7.738, 7.793], [4.943, 3.433, 7.906], [10.107, 0.752, 19.244], [8.811, 6.591, 8.126], [9.366, 3.856, 6.853], [3.839, 0.305, 6.551], [3.754, 8.299, 11.222], [5.399, 0.698, 6.948], [2.942, 2.608, 11.511], [9.41, 5.083, 11.655], [7.155, 5.092, 13.118], [1.246, 10.002, 14.842], [0.282, 5.801, 12.131], [8.195, 4.208, 12.161], [5.242, 8.067, 9.005], [7.372, 3.757, 10.86], [2.053, 1.707, 16.06], [3.756, 8.474, 9.577], [8.5, 3.417, 5.463], [6.584, 8.789, 8.383], [5.169, 1.606, 12.541], [0.11, 6.28, 13.614], [1.533, 9.385, 7.402], [3.312, 3.668, 7.696], [7.314, 9.8, 9.432], [7.427, 8.845, 19.307], [0.505, 9.265, 9.795], [5.182, 1.82, 8.138], [8.911, 9.349, 16.276], [8.657, 2.895, 12.945], [4.09, 2.814, 12.651], [1.046, 8.33, 8.581], [9.912, 0.838, 13.589], [8.515, 9.667, 24.003], [5.017, 0.603, 25.53], [1.113, 1.689, 21.364], [1.012, 8.183, 18.299], [8.035, 6.117, 18.669], [2.919, 2.61, 21.253], [10.453, 8.656, 19.98], [8.235, 7.047, 21.675], [10.157, 3.318, 21.178], [10.262, 5.535, 23.721], [1.511, 4.416, 24.006], [3.265, 0.279, 23.718], [3.263, 5.527, 23.712], [6.811, 0.505, 20.698], [10.265, 0.284, 23.71], [1.424, 9.535, 21.889], [1.643, 5.489, 20.015], [6.765, 7.003, 25.103], [1.513, 0.601, 25.531], [9.945, 3.051, 17.059], [6.698, 0.842, 16.269], [1.51, 3.044, 25.481], [1.505, 4.161, 21.849], [5.187, 4.735, 14.931], [5.01, 3.045, 25.485], [9.602, 4.665, 18.253], [3.263, 3.001, 23.524], [6.68, 4.055, 17.678], [7.028, 2.356, 21.47], [8.512, 5.855, 25.537], [3.877, 3.391, 16.801], [2.483, 7.288, 19.36], [0.63, 6.045, 18.125], [5.048, 9.401, 21.86], [10.264, 8.258, 23.524], [6.764, 8.256, 23.52], [6.919, 8.716, 21.259], [10.265, 7.005, 25.109], [5.014, 5.854, 25.526], [6.047, 6.93, 20.38], [10.265, 3.008, 23.523], [8.976, 1.669, 21.586], [3.265, 7.0, 25.099], [3.264, 8.253, 23.516], [10.266, 1.752, 25.105], [6.766, 0.284, 23.713], [6.765, 1.75, 25.108], [5.029, 0.495, 19.75], [8.388, 4.162, 22.014], [8.515, 0.602, 25.53], [1.514, 9.667, 24.002], [3.264, 1.75, 25.109], [10.302, 0.127, 21.113], [8.622, 3.614, 19.689], [8.514, 8.297, 25.476], [7.675, 5.489, 20.529], [5.013, 8.295, 25.474], [8.516, 3.043, 25.478], [5.014, 4.412, 24.006], [6.765, 5.531, 23.715], [8.514, 4.419, 24.008], [0.725, 3.63, 19.328], [9.145, 0.445, 16.531], [2.221, 5.304, 15.522], [1.516, 8.295, 25.475], [5.016, 9.666, 24.002], [4.885, 1.981, 21.47], [10.219, 7.491, 21.584], [1.516, 5.854, 25.532], [1.61, 6.76, 21.649], [6.759, 3.005, 23.527], [5.842, 1.402, 18.147], [4.586, 5.846, 17.96], [0.354, 6.511, 15.647], [9.122, 5.316, 16.267], [3.033, 9.572, 15.784], [6.254, 7.63, 18.202], [3.937, 6.166, 15.82], [4.648, 9.138, 19.206], [8.76, 9.478, 21.914], [3.33, 1.652, 19.497], [6.421, 6.587, 16.211], [0.526, 1.456, 17.586], [7.193, 4.648, 15.646], [6.175, 4.021, 20.51], [3.447, 2.769, 14.132], [3.204, 8.305, 21.193], [7.312, 9.294, 16.604], [7.251, 2.59, 15.569], [1.738, 10.017, 17.747], [6.671, 0.278, 14.358], [4.59, 8.475, 16.415], [4.931, 3.754, 18.643], [10.061, 5.626, 20.544], [2.064, 7.745, 16.49], [3.358, 4.312, 20.105], [9.352, 8.986, 14.694], [0.5, 9.266, 12.493]]}, "structure_after_r2SCAN": {"cell_angstrom": [10.5, 10.5, 31.0], "elements": "O O Si O Si Si Si O O O O Si O O O O O O O Si O Si O Si O Si Si O O Si O Si O O O O O Si O O Si O Si Si O O Si O O O O Si Si O O O Si O Si O O O O O O O O Si O Si Si O Hf O O Hf O Hf O O Hf O Hf O O O O O Hf Hf O O Hf O O O O Hf O O Hf O O O O O O O Hf Hf O O O O Hf O Hf O Hf Hf O O Hf Hf Hf O O Hf O O Hf O Hf O O O O Hf O Hf O O O O O Eu O Pa Pa Pa O O O O Pa Pa O O Eu O O O O O Pa O O O O O", "tags": "01110001101101101001010101101101101111000100010111111011000110001001110122111111122221211221121121211211112212212122222112221121222221112211212111111111111111111111111111", "positions_angstrom": [[1.367, 3.552, 9.494], [1.488, 4.788, 11.83], [6.812, 4.979, 9.938], [4.758, 4.421, 12.439], [2.68, 0.043, 7.699], [1.785, 3.06, 7.998], [7.221, 2.867, 6.383], [4.557, 9.768, 13.382], [8.826, 8.748, 11.256], [1.906, 1.447, 7.931], [6.585, 10.089, 11.873], [4.115, 8.263, 12.855], [5.672, 4.278, 9.086], [10.018, 8.368, 17.207], [5.256, 7.07, 13.11], [3.459, 10.0, 9.045], [4.655, 1.172, 15.836], [0.466, 3.497, 7.073], [2.461, 7.602, 9.024], [3.644, 2.491, 15.748], [6.526, 1.433, 5.982], [10.678, 9.971, 13.888], [8.234, 2.994, 7.735], [7.873, 10.026, 10.923], [9.153, 5.465, 7.005], [5.764, 5.675, 12.465], [9.576, 1.724, 12.274], [6.089, 9.77, 7.215], [8.766, 0.869, 11.151], [5.804, 0.315, 13.084], [8.081, 5.749, 9.323], [10.442, 8.602, 11.174], [0.381, 2.354, 11.581], [5.876, 3.805, 6.596], [3.126, 7.89, 14.09], [0.417, 7.071, 11.124], [6.109, 6.055, 10.931], [1.563, 3.347, 11.101], [10.291, 7.312, 8.318], [7.688, 7.738, 7.793], [4.943, 3.433, 7.906], [10.371, 0.884, 19.389], [8.811, 6.591, 8.126], [9.366, 3.856, 6.853], [3.839, 0.305, 6.551], [3.775, 8.348, 11.242], [5.399, 0.698, 6.948], [2.992, 2.718, 11.556], [9.437, 5.044, 11.616], [7.231, 5.151, 13.118], [1.573, 10.183, 14.651], [0.266, 5.813, 12.128], [8.208, 4.208, 12.15], [5.242, 8.067, 9.005], [7.346, 3.766, 10.873], [2.258, 1.785, 16.176], [3.756, 8.474, 9.577], [8.5, 3.417, 5.463], [6.584, 8.789, 8.383], [5.205, 1.749, 12.596], [0.065, 6.248, 13.626], [1.533, 9.385, 7.402], [3.312, 3.668, 7.696], [7.314, 9.8, 9.432], [7.742, 8.999, 19.372], [0.505, 9.265, 9.795], [5.182, 1.82, 8.138], [9.316, 9.597, 16.408], [8.658, 2.897, 12.939], [4.124, 2.953, 12.703], [1.046, 8.33, 8.581], [9.95, 0.855, 13.56], [8.838, 9.901, 24.07], [5.34, 0.836, 25.597], [1.397, 1.917, 21.457], [1.225, 8.329, 18.382], [8.228, 6.296, 18.794], [3.202, 2.828, 21.356], [10.774, 8.809, 20.102], [8.525, 7.285, 21.76], [10.447, 3.523, 21.309], [10.585, 5.769, 23.789], [1.833, 4.65, 24.074], [3.588, 0.513, 23.786], [3.586, 5.76, 23.779], [7.129, 0.77, 20.702], [10.588, 0.518, 23.778], [1.752, 9.773, 21.975], [1.891, 5.676, 20.092], [7.088, 7.236, 25.171], [1.836, 0.835, 25.599], [10.166, 3.215, 17.247], [6.694, 1.04, 16.268], [1.833, 3.277, 25.548], [1.806, 4.374, 21.927], [5.408, 4.959, 15.026], [5.333, 3.278, 25.552], [9.796, 4.832, 18.371], [3.585, 3.234, 23.592], [6.891, 4.304, 17.702], [7.366, 2.61, 21.485], [8.835, 6.089, 25.605], [4.064, 3.576, 16.87], [2.72, 7.439, 19.394], [0.825, 6.206, 18.236], [5.384, 9.691, 21.914], [10.586, 8.492, 23.592], [7.087, 8.49, 23.588], [7.235, 8.943, 21.33], [10.587, 7.239, 25.176], [5.337, 6.087, 25.594], [6.307, 7.174, 20.5], [10.588, 3.242, 23.591], [9.276, 1.892, 21.711], [3.588, 7.234, 25.167], [3.587, 8.486, 23.583], [10.588, 1.985, 25.172], [7.089, 0.517, 23.78], [7.088, 1.983, 25.176], [5.309, 0.722, 19.87], [8.68, 4.405, 22.106], [8.838, 0.835, 25.598], [1.837, 9.9, 24.07], [3.587, 1.983, 25.176], [10.605, 0.336, 21.249], [8.849, 3.781, 19.836], [8.836, 8.53, 25.544], [7.925, 5.721, 20.66], [5.336, 8.528, 25.541], [8.839, 3.277, 25.546], [5.336, 4.646, 24.073], [7.088, 5.765, 23.782], [8.837, 4.652, 24.076], [0.954, 3.806, 19.437], [10.018, 0.518, 16.638], [2.42, 5.462, 15.615], [1.839, 8.529, 25.542], [5.338, 9.9, 24.07], [5.204, 2.25, 21.474], [10.512, 7.662, 21.693], [1.839, 6.088, 25.6], [1.886, 6.945, 21.712], [7.082, 3.238, 23.595], [5.984, 1.659, 18.216], [4.794, 6.044, 17.993], [0.512, 6.671, 15.66], [9.282, 5.442, 16.386], [3.171, 9.773, 15.878], [6.522, 7.822, 18.299], [4.106, 6.404, 15.896], [5.02, 9.352, 19.263], [9.056, 9.708, 21.996], [3.548, 1.801, 19.629], [6.698, 6.792, 16.334], [0.87, 1.716, 17.847], [7.398, 4.848, 15.668], [6.439, 4.281, 20.553], [3.517, 2.943, 14.203], [3.52, 8.494, 21.242], [7.717, 9.778, 16.699], [7.4, 2.729, 15.704], [2.038, 10.13, 17.807], [6.719, 0.421, 14.373], [4.782, 8.644, 16.442], [5.182, 3.946, 18.709], [10.326, 5.807, 20.647], [2.263, 7.919, 16.543], [3.601, 4.482, 20.146], [9.691, 9.079, 14.837], [0.571, 9.279, 12.487]]}, "run_times": ["melt and quench of 2 cells with the learned potential PET-MAD, 64 runs (170 atoms): 2,748 to 5,863 s each on 4 vCPUs (AMD EPYC, Intel Xeon).", "r²SCAN relaxation in VASP, 128 runs (170 atoms): 1,240 to 6,112 s each on 16 vCPUs (AMD EPYC, Intel Xeon).", "HSE06 single point in VASP, 4 runs (170 atoms): 1,778 to 3,280 s each on 16 vCPUs (AMD EPYC)."]}